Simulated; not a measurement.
{"material": "CoAl(110) on MgF₂(100) (rutile structure)", "family": "metal films on oxides and halides", "design": {"metal": "CoAl(110)", "substrate": "MgF2(100)"}, "interface": "CoAl(110) on MgF₂(100) (rutile structure)", "metal_structure": "caesium chloride", "model": "A clean film on a clean face, at 0 K. It is strained to a common cell with at least six of its atoms to a layer, and never to a smaller one or a multiple of that, even where the two lattices match, so it usually meets the face at many different sites. The work of adhesion is the work to part them, or twice the metal's surface energy if that is less. The contact angle follows from it by the Young–Dupré equation.", "method": "r²SCAN+rVV10 with PAW at 450 eV, in the DFT code. The learned potential PET-MAD searched for the face's reconstruction and the film's placing, and DFT relaxed the lowest that it found, with the ceramic's lower half held and the film's outer layers rigid. There is no dipole correction. Each material's crystal and surface energy, and an insulator's band edges, were calculated once beforehand, and aren't among this design's timed runs.", "check_against_measurements": {"summary": "The work of adhesion was compared with published wetting, mostly read at second hand (Harding 1970, Ogino 1973, Li 1992, Gladkikh 2015, and others). Nearly all is of liquid drops, whose works were divided by 0.78, the median ratio of the liquids' measured tensions to the calculated surface energies. On 46 pairs, changes were 0.73 J/m² off, against 0.84 for predicting none, but changes of substrate alone were no better than predicting none, and Fe, Co and Ni on silica came out about 1 J/m² too low. So the least change is supported only for a change of metal. A single contact angle, fitted to all pairs, does better, at 0.60. Pairs that reacted in the laboratory were left out, though some are allowed here, such as Ti on MgO. The angle was not scored, and the height and the barrier are unchecked. Three pairs that were found later, on Y₂O₃ and BaTiO₃, were missed by 0.4 to 0.6 J/m², and leave those figures nearly as they are. Only 16 of the listed crystals were compared, so the rest are unchecked, as are films of Sb, Bi and compounds.", "properties": {"work of adhesion": {"bar": "missed, with an error in a change of 0.73 J/m² where at most 0.45 was allowed, and 73% of signs right where 80% were needed", "least_change_taken_as_resolved": "0.8 J/m²"}}, "failed": {"a work of adhesion's change between two substrates": "an error in a change of 0.68 J/m², against a bar of 0.45 and 0.60 for predicting no change"}}, "known_limit": "The work to part is the strained film's, while the metal's surface energy is the unstrained one. The contact angle, the cap on the work of adhesion and any interface energy therefore mix the two, and may be biased where the strain changes the film's area by over 5%, as it does in this cell. The size of that bias wasn't calculated.", "warnings": ["The film is perfectly ordered, and none of its elements is let gather at a face. Its contact angle is only formal."], "work_of_adhesion_J_per_m2": 0.34, "work_to_part_J_per_m2": 0.34, "work_to_part_before_sides_relax_J_per_m2": 0.56, "work_to_part_by_PET_MAD_J_per_m2": 0.13, "given_back_as_sides_relax_J_per_m2": {"film": 0.06, "ceramic": 0.16}, "contact_angle_degrees": 151, "metal_surface_energy_J_per_m2": 2.67, "ceramic_surface_energy_mean_of_both_faces_J_per_m2": 1.01, "first_layer_above_highest_ceramic_atom_angstrom": 2.27, "first_layer_to_nearest_ceramic_atom": {"Al–F": {"least_angstrom": 1.94, "mean_angstrom": 2.84, "film_atoms": 4, "film_atoms_near_the_least": 1, "near_means_within_angstrom": 0.35}, "Al–Mg": {"least_angstrom": 3.24, "mean_angstrom": 3.36, "film_atoms": 4, "film_atoms_near_the_least": 4, "near_means_within_angstrom": 0.35}, "Co–F": {"least_angstrom": 2.49, "mean_angstrom": 2.94, "film_atoms": 4, "film_atoms_near_the_least": 2, "near_means_within_angstrom": 0.35}, "Co–Mg": {"least_angstrom": 3.37, "mean_angstrom": 3.44, "film_atoms": 4, "film_atoms_near_the_least": 4, "near_means_within_angstrom": 0.35}}, "in_the_top_angstrom_of_a_cell_of_the_bare_face": "1 F and 1 Mg", "area_angstrom2": 42.0, "film_principal_strains": [0.0006, -0.0662], "angle_as_laid_between_film_shortest_in_plane_bond_and_face_shortest_repeat_degrees": 0.0, "k_mesh": [5, 4, 1], "electron_barrier_with_HSE06_edges_eV": 2.94, "ceramic_HSE06_gap_on_its_mesh_eV": 9.54, "barrier_range_over_the_middle_atoms_eV": 0.06, "barrier_definition": "The bulk's HSE06 conduction edge, lined up on the electrostatic potential at the slab's middle atoms, less the slab's r²SCAN+rVV10 Fermi level. The range is the span of those atoms' line-ups. That span is between single sites of a thin, relaxed slab, and isn't the mean's error. In 173 test designs the innermost atoms alone moved the mean by at most about 0.25 eV.", "bulk_HSE06_and_r2SCAN_edges_seconds_on_16_CPUs": 7, "crystals": ["CoAl is indexed in Pm-3m, with a = 2.818 Å, as DFT relaxed it. It started from the Materials Project's entry mp-284, which PET-MAD relaxed first."], "structure_relaxed_by_PET_MAD": {"cell_angstrom": [[-4.604, 3.038, 0.0], [-4.604, -6.076, 0.0], [0.0, 0.0, 27.928]], "elements": ["F", "F", "F", "Mg", "Mg", "Mg", "F", "F", "F", "F", "F", "F", "Mg", "Mg", "Mg", "F", "F", "F", "F", "F", "F", "Mg", "Mg", "Mg", "F", "F", "F", "F", "F", "F", "Mg", "Mg", "Mg", "F", "F", "F", "Al", "Al", "Al", "Al", "Co", "Co", "Co", "Co", "Al", "Al", "Al", "Al", "Co", "Co", "Co", "Co", "Al", "Al", "Al", "Al", "Co", "Co", "Co", "Co", "Al", "Al", "Al", "Al", "Co", "Co", "Co", "Co"], "positions_angstrom": [[-7.582, -3.041, 5.5], [-2.977, -0.003, 5.5], [-2.977, -3.041, 5.5], [-6.971, -1.522, 6.459], [-2.367, 1.516, 6.459], [-2.367, -1.522, 6.459], [-5.902, -3.04, 7.314], [-1.298, -0.002, 7.314], [-5.902, -0.002, 7.314], [-3.661, -4.559, 7.907], [-3.661, 1.518, 7.907], [-3.661, -1.52, 7.907], [-4.603, -3.039, 8.783], [-9.207, -3.039, 8.783], [-4.603, -0.001, 8.783], [-5.513, -1.519, 9.692], [-5.513, -4.557, 9.692], [-5.513, 1.519, 9.692], [-7.849, -3.041, 10.243], [-3.237, -0.012, 10.263], [-3.242, -3.031, 10.262], [-6.894, -1.518, 11.089], [-2.289, 1.512, 11.098], [-2.26, -1.521, 11.114], [-5.92, -3.04, 11.904], [-1.319, -0.0, 12.001], [-5.9, -0.008, 11.954], [-3.57, -4.572, 12.643], [-3.565, 1.537, 12.645], [-3.549, -1.54, 12.66], [-4.638, -3.065, 13.333], [-0.009, 0.013, 13.486], [-4.573, -0.004, 13.41], [-5.609, -1.548, 14.129], [-5.596, -4.485, 14.228], [-5.484, 1.453, 14.285], [-7.898, -0.067, 16.352], [-10.232, -3.117, 16.464], [-5.635, -1.594, 16.066], [-7.895, -4.625, 16.357], [-7.938, -2.361, 16.488], [-5.628, 0.688, 16.439], [-10.162, -0.84, 16.4], [-7.926, 2.22, 16.497], [-9.055, -1.589, 18.422], [-6.773, 1.44, 18.425], [-6.748, -3.108, 18.384], [-4.468, -0.08, 18.403], [-6.739, -0.833, 18.425], [-9.057, -3.878, 18.47], [-9.084, 0.681, 18.425], [-11.368, -2.347, 18.472], [-7.911, -0.076, 20.436], [-10.213, -3.114, 20.436], [-5.609, -1.595, 20.436], [-7.911, -4.633, 20.436], [-7.911, -2.355, 20.436], [-5.609, 0.684, 20.436], [-10.213, -0.836, 20.436], [-7.911, 2.203, 20.436], [-9.062, -1.595, 22.428], [-6.76, 1.443, 22.428], [-6.76, -3.114, 22.428], [-4.458, -0.076, 22.428], [-6.76, -0.836, 22.428], [-9.062, -3.874, 22.428], [-9.062, 0.684, 22.428], [-11.364, -2.355, 22.428]]}, "structure_relaxed_by_DFT": {"cell_angstrom": [[-4.604, 3.038, 0.0], [-4.604, -6.076, 0.0], [0.0, 0.0, 27.928]], "elements": ["F", "F", "F", "Mg", "Mg", "Mg", "F", "F", "F", "F", "F", "F", "Mg", "Mg", "Mg", "F", "F", "F", "F", "F", "F", "Mg", "Mg", "Mg", "F", "F", "F", "F", "F", "F", "Mg", "Mg", "Mg", "F", "F", "F", "Al", "Al", "Al", "Al", "Co", "Co", "Co", "Co", "Al", "Al", "Al", "Al", "Co", "Co", "Co", "Co", "Al", "Al", "Al", "Al", "Co", "Co", "Co", "Co", "Al", "Al", "Al", "Al", "Co", "Co", "Co", "Co"], "positions_angstrom": [[-7.582, -3.041, 5.5], [-2.977, -0.003, 5.5], [-2.977, -3.041, 5.5], [-6.971, -1.522, 6.459], [-2.367, 1.516, 6.459], [-2.367, -1.522, 6.459], [-5.902, -3.04, 7.314], [-1.298, -0.002, 7.314], [-5.902, -0.002, 7.314], [-3.661, -4.559, 7.907], [-3.661, 1.518, 7.907], [-3.661, -1.52, 7.907], [-4.603, -3.039, 8.783], [-9.207, -3.039, 8.783], [-4.603, -0.001, 8.783], [-5.513, -1.519, 9.692], [-5.513, -4.557, 9.692], [-5.513, 1.519, 9.692], [-7.837, -3.043, 10.212], [-3.234, -0.013, 10.226], [-3.233, -3.037, 10.228], [-6.891, -1.522, 11.086], [-2.289, 1.51, 11.097], [-2.274, -1.528, 11.116], [-5.912, -3.036, 11.882], [-1.309, -0.007, 11.916], [-5.908, -0.019, 11.931], [-3.571, -4.576, 12.59], [-3.576, 1.521, 12.594], [-3.59, -1.538, 12.616], [-4.641, -3.08, 13.334], [-0.032, -0.001, 13.408], [-4.598, 0.002, 13.406], [-5.592, -1.555, 14.16], [-5.595, -4.54, 14.123], [-5.54, 1.492, 14.171], [-7.921, -0.05, 16.4], [-10.256, -3.111, 16.487], [-5.667, -1.589, 16.097], [-7.919, -4.608, 16.376], [-7.96, -2.342, 16.56], [-5.639, 0.683, 16.537], [-10.199, -0.822, 16.518], [-7.963, 2.233, 16.564], [-9.079, -1.58, 18.494], [-6.792, 1.456, 18.49], [-6.776, -3.095, 18.457], [-4.49, -0.067, 18.476], [-6.77, -0.822, 18.489], [-9.08, -3.868, 18.528], [-9.101, 0.695, 18.487], [-11.392, -2.333, 18.527], [-7.933, -0.063, 20.509], [-10.236, -3.101, 20.509], [-5.631, -1.582, 20.509], [-7.933, -4.62, 20.509], [-7.933, -2.342, 20.509], [-5.631, 0.696, 20.509], [-10.236, -0.823, 20.509], [-7.933, 2.215, 20.509], [-9.084, -1.582, 22.502], [-6.782, 1.456, 22.502], [-6.782, -3.101, 22.502], [-4.48, -0.063, 22.502], [-6.782, -0.823, 22.502], [-9.084, -3.861, 22.502], [-9.084, 0.696, 22.502], [-11.386, -2.342, 22.502]]}, "run_times": ["search of a film's placings with PET-MAD (68 atoms): 71 s on 16 vCPUs (Intel Xeon).", "r²SCAN+rVV10 relaxation of a slab, 5 runs (32 to 68 atoms): 51 to 229 s each on 16 vCPUs (AMD EPYC, Intel Xeon).", "r²SCAN+rVV10 levels of a slab (68 atoms): 55 s on 16 vCPUs (AMD EPYC)."]}